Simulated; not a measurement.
{"material": "amorphous SiO₂/largely crystalline HfO₂ with an oxide layer of 50% Be and 50% P", "family": "dipole layers between amorphous silica and largely crystalline hafnia", "design": {"dopant": "Be", "codopant": "P", "share": 50}, "added_cations_1e14_per_cm2": {"Be": 3.63, "P": 3.63}, "method": "Learned potentials made this structure. NEP89 quenched the two films, and PET-MAD relaxed them, and then, with every mass set to 25 u, melted the middle of the stack at 5000 K, held it at 3200 K for 4.5 ps, cooled it to 1400 K in 9 ps and then to 100 K, and relaxed it. r²SCAN at 500 eV (PAW, Γ point, dipole correction) then relaxed it for up to 12 steps, towards 0.12 eV/Å. Atoms tagged 0 stayed where the potentials put them, and those tagged 2 moved as one body. The undoped stacks' and crystalline oxides' values were calculated beforehand in the DFT code, with the same PAW files. A threshold shift is the vacuum step of a blank, which is the same stack with a layer of HfO₂, less this stack's. In trials with P alone, no chain of bonds joined the silica to the hafnia in 3 of 16 cells. The shift of such a cell is that of two separate faces with the oxide between them, and not of a bonded gate stack.", "check_against_measurements": "This method missed its check: for six elements, differences between mean shifts were 0.32 V off, where 0.25 was allowed and predicting no change gives 0.44. That supports a large change's direction, and not its size. The other quantities are unchecked. No measured shift was compared for Be. No measured shift was compared for P.", "limits": "There is no silicon channel, gate metal or fixed charge, and the layer was put at the interface by hand. The potentials have no explicit long-range electrostatics. PET-MAD's energies favour large dipoles more than r²SCAN's do, so it probably exaggerates differences between layers. The slab's free faces can set its gap. The melt's height is fixed by an assumed volume for each oxide, which the added thickness mostly repeats.", "note": "This is one small glass. Its step scatters from glass to glass by 0.6 to 1.2 V, depending on the layer, so only the mean of many is a prediction. A state's shares are as the DFT code divides it among the atoms, and another division would give other shares.", "zero_of_the_shifts": "The blank only adds HfO₂ to HfO₂, which should shift nothing, yet its vacuum step lies 0.26 ± 0.05 V from that of the stack with no layer, for an unknown cause. So the zero of these shifts is unsure by about that much, and those from the blank were mostly more negative than the measured ones. This layer's mean shift is negative from the blank and positive from the stack with no layer, so the calculation doesn't show which way it moves a threshold.", "threshold_shift_of_all_cells_V": {"mean": -0.254, "standard_error": 0.106, "cells": 126, "mean_from_the_stack_with_no_layer": 0.026}, "r2SCAN": {"vacuum_step_hafnia_less_silica_eV": -0.856, "slab_gap_eV": 4.092, "highest_filled_state_shares": {"O": 0.94, "Si": 0.0, "Hf": 0.06, "P": 0.0, "Be": 0.0}, "lowest_empty_state_shares": {"O": 0.39, "Si": 0.0, "Hf": 0.61, "P": 0.0, "Be": 0.0}, "threshold_shift_V": -0.985, "largest_force_left_eV_per_angstrom": 0.115, "dopants": {"Be": {"effective_coordination_number": 2.91, "oxygen_bond_angstrom": 1.558, "share_of_its_oxygens_on_Si": 0.33, "share_of_its_oxygens_on_Hf": 0.56}, "P": {"effective_coordination_number": 3.96, "oxygen_bond_angstrom": 1.543, "share_of_its_oxygens_on_Si": 0.12, "share_of_its_oxygens_on_Hf": 0.81}}, "Si_O_Si_bridges": 44, "oxygens_on_one_Si": 8, "O_O_bonds": 0}, "structure_from_the_learned_potentials": {"cell_angstrom": [10.5, 10.5, 29.0], "elements": "O Si O Si O O Si Si O Si O Si O O O O Si O O O O Si Si O O O Si O O O O O Si O O O O Si O O O O Si O O Si Si Si O O O Si O O Si O O O O O O Si Si O O O O O Si Si Si Si O Hf O O Hf O O O Hf Hf O O O Hf O Hf O Hf O O Hf O O O O Hf O O O O O Hf Hf O O Hf Hf O O Hf Hf O Hf O O Hf O O O O O O O O Hf O Hf O Hf O O O O O O Hf O O O Hf Hf Hf O O P O O Be P O O Be Be O P O Be O O O O O O P", "tags": "0011100001111100010101111001100101010111011010111111001101100000000000111122222221121211112122221211111121212222222221211112222111221212111121111111111111111111111111", "positions_angstrom": [[10.264, 2.8, 5.4], [2.263, 7.018, 6.945], [2.477, 4.322, 12.835], [6.373, 10.108, 12.466], [4.148, 6.848, 10.81], [3.798, 2.827, 8.19], [10.419, 5.594, 7.44], [8.931, 3.667, 5.909], [3.517, 6.931, 5.942], [5.262, 5.666, 10.973], [4.969, 1.742, 10.084], [3.948, 2.964, 9.806], [8.954, 5.731, 10.194], [3.391, 10.27, 9.831], [2.628, 7.058, 8.525], [5.298, 7.05, 7.766], [6.586, 6.3, 8.358], [7.161, 0.919, 12.9], [7.691, 7.498, 8.423], [8.667, 6.729, 12.653], [1.378, 5.684, 6.762], [8.768, 8.248, 12.099], [1.74, 10.078, 15.115], [9.013, 2.896, 9.946], [0.919, 0.172, 11.002], [4.754, 1.205, 6.248], [3.985, 2.627, 6.585], [5.076, 9.745, 13.486], [1.228, 8.619, 15.436], [5.816, 10.239, 8.219], [1.142, 0.468, 6.03], [1.563, 10.446, 13.549], [9.658, 3.0, 8.47], [1.279, 0.76, 16.115], [2.437, 2.69, 6.037], [0.193, 4.038, 11.555], [10.167, 6.987, 8.217], [7.608, 5.492, 12.912], [4.598, 4.255, 10.539], [3.537, 3.044, 15.884], [7.506, 3.908, 5.123], [1.877, 8.322, 10.567], [4.991, 0.155, 9.714], [3.308, 9.922, 7.34], [8.148, 4.193, 12.063], [5.055, 7.336, 6.178], [1.81, 9.83, 9.923], [9.001, 7.135, 9.359], [6.393, 5.839, 9.858], [5.795, 10.016, 10.947], [9.123, 8.269, 10.495], [1.787, 4.235, 11.358], [1.452, 8.335, 6.437], [1.031, 9.946, 8.437], [2.666, 6.978, 10.13], [2.448, 3.015, 10.476], [5.306, 8.948, 5.955], [1.881, 5.653, 10.59], [6.057, 5.736, 12.39], [5.923, 6.235, 5.313], [10.247, 4.506, 8.622], [1.723, 9.815, 7.015], [6.281, 4.722, 5.884], [6.855, 5.044, 7.373], [4.933, 3.802, 5.956], [8.547, 2.899, 7.292], [9.44, 5.187, 6.219], [0.447, 2.175, 7.885], [0.943, 2.064, 6.316], [4.836, 10.209, 6.913], [0.328, 0.037, 12.515], [9.234, 4.264, 10.868], [10.205, 4.592, 17.965], [2.794, 1.461, 17.246], [0.596, 6.368, 23.814], [0.591, 8.81, 23.875], [9.345, 2.422, 23.453], [2.342, 6.418, 21.855], [4.091, 6.367, 23.812], [2.343, 1.17, 21.871], [2.342, 7.664, 23.444], [2.357, 4.449, 14.775], [2.147, 3.087, 18.048], [9.342, 9.142, 22.062], [4.595, 8.307, 15.54], [5.845, 2.422, 23.453], [3.99, 8.026, 20.212], [5.278, 1.718, 19.833], [8.745, 2.673, 14.549], [2.555, 9.288, 19.669], [5.839, 6.422, 21.854], [7.363, 7.196, 19.549], [0.595, 5.005, 22.337], [2.343, 3.888, 22.056], [7.594, 8.81, 23.877], [0.593, 3.567, 23.872], [7.596, 9.591, 20.388], [9.342, 7.666, 23.446], [7.897, 5.81, 16.966], [2.815, 8.771, 17.788], [4.838, 1.421, 17.821], [7.64, 4.536, 19.902], [1.905, 6.031, 18.015], [9.257, 8.308, 20.032], [4.093, 10.257, 22.353], [10.452, 2.321, 19.785], [9.346, 6.418, 21.858], [9.057, 4.394, 15.736], [7.594, 10.258, 22.356], [5.844, 3.893, 22.058], [7.594, 1.125, 23.83], [2.343, 2.42, 23.453], [0.593, 10.257, 22.354], [9.347, 3.888, 22.054], [7.596, 5.004, 22.335], [0.596, 1.123, 23.83], [4.091, 8.808, 23.874], [8.852, 3.147, 19.078], [4.094, 1.122, 23.829], [5.315, 4.166, 17.585], [3.984, 3.072, 20.23], [5.837, 0.117, 15.658], [10.318, 6.762, 19.196], [5.844, 9.146, 22.066], [7.596, 3.567, 23.868], [5.844, 1.174, 21.871], [5.842, 7.664, 23.444], [2.323, 0.786, 19.08], [6.723, 1.606, 16.935], [0.511, 3.652, 14.903], [4.093, 5.004, 22.336], [2.342, 9.143, 22.062], [5.089, 6.883, 18.07], [9.344, 1.169, 21.872], [7.152, 1.889, 19.023], [7.591, 6.37, 23.808], [6.56, 9.425, 17.976], [1.911, 2.688, 19.945], [8.262, 3.093, 17.132], [2.111, 6.281, 15.386], [4.092, 3.565, 23.869], [6.668, 5.65, 18.439], [3.459, 7.159, 16.924], [5.863, 8.55, 19.762], [3.41, 10.429, 15.315], [4.448, 10.404, 20.192], [7.934, 9.369, 17.241], [4.433, 5.174, 15.449], [8.219, 0.283, 16.707], [8.603, 6.98, 16.171], [0.651, 5.559, 18.76], [5.982, 2.988, 15.541], [9.937, 6.408, 15.637], [10.21, 2.496, 14.156], [0.774, 7.155, 15.438], [0.576, 9.286, 20.26], [4.805, 9.732, 15.026], [7.332, 8.82, 12.514], [8.362, 1.662, 13.415], [7.934, 8.354, 16.106], [9.914, 9.208, 12.726], [9.097, 9.021, 18.178], [1.029, 4.764, 20.06], [9.99, 1.366, 13.012], [7.723, 5.17, 14.466], [4.896, 3.879, 16.133]]}, "structure_after_r2SCAN": {"cell_angstrom": [10.5, 10.5, 29.0], "elements": "O Si O Si O O Si Si O Si O Si O O O O Si O O O O Si Si O O O Si O O O O O Si O O O O Si O O O O Si O O Si Si Si O O O Si O O Si O O O O O O Si Si O O O O O Si Si Si Si O Hf O O Hf O O O Hf Hf O O O Hf O Hf O Hf O O Hf O O O O Hf O O O O O Hf Hf O O Hf Hf O O Hf Hf O Hf O O Hf O O O O O O O O Hf O Hf O Hf O O O O O O Hf O O O Hf Hf Hf O O P O O Be P O O Be Be O P O Be O O O O O O P", "tags": "0011100001111100010101111001100101010111011010111111001101100000000000111122222221121211112122221211111121212222222221211112222111221212111121111111111111111111111111", "positions_angstrom": [[10.264, 2.8, 5.4], [2.263, 7.018, 6.945], [2.429, 4.221, 12.775], [6.285, 9.942, 12.42], [4.109, 6.816, 10.82], [3.798, 2.827, 8.19], [10.419, 5.594, 7.44], [8.931, 3.667, 5.909], [3.517, 6.931, 5.942], [5.231, 5.642, 10.972], [4.93, 1.704, 10.098], [3.929, 2.939, 9.805], [8.895, 5.688, 10.154], [3.361, 10.244, 9.827], [2.628, 7.058, 8.525], [5.298, 7.05, 7.766], [6.586, 6.3, 8.358], [7.037, 0.754, 12.9], [7.691, 7.498, 8.423], [8.657, 6.638, 12.64], [1.378, 5.684, 6.762], [8.73, 8.156, 12.086], [1.605, 9.846, 14.913], [8.972, 2.878, 9.919], [0.824, 0.141, 10.915], [4.754, 1.205, 6.248], [3.985, 2.627, 6.585], [4.948, 9.479, 13.341], [0.991, 8.42, 15.112], [5.816, 10.239, 8.219], [1.142, 0.468, 6.03], [1.536, 10.368, 13.38], [9.658, 3.0, 8.47], [1.154, 0.519, 15.922], [2.437, 2.69, 6.037], [0.145, 4.012, 11.515], [10.167, 6.987, 8.217], [7.566, 5.428, 12.909], [4.576, 4.223, 10.55], [3.44, 2.768, 15.703], [7.506, 3.908, 5.123], [1.845, 8.3, 10.568], [4.963, 0.124, 9.7], [3.308, 9.922, 7.34], [8.091, 4.142, 12.035], [5.055, 7.336, 6.178], [1.786, 9.802, 9.911], [8.993, 7.105, 9.349], [6.35, 5.834, 9.848], [5.763, 9.924, 10.888], [9.118, 8.214, 10.496], [1.736, 4.198, 11.304], [1.452, 8.335, 6.437], [1.031, 9.946, 8.437], [2.637, 6.957, 10.131], [2.406, 2.99, 10.419], [5.306, 8.948, 5.955], [1.841, 5.632, 10.567], [6.024, 5.706, 12.387], [5.923, 6.235, 5.313], [10.247, 4.506, 8.622], [1.723, 9.815, 7.015], [6.281, 4.722, 5.884], [6.855, 5.044, 7.373], [4.933, 3.802, 5.956], [8.547, 2.899, 7.292], [9.44, 5.187, 6.219], [0.447, 2.175, 7.885], [0.943, 2.064, 6.316], [4.836, 10.209, 6.913], [0.248, -0.04, 12.419], [9.178, 4.234, 10.852], [10.123, 4.181, 17.73], [2.718, 1.123, 17.025], [0.459, 5.782, 23.554], [0.454, 8.224, 23.615], [9.208, 1.836, 23.192], [2.204, 5.831, 21.595], [3.954, 5.781, 23.552], [2.206, 0.584, 21.611], [2.204, 7.077, 23.184], [2.248, 4.244, 14.695], [2.065, 2.706, 17.876], [9.205, 8.556, 21.802], [4.528, 7.988, 15.38], [5.707, 1.836, 23.193], [3.829, 7.566, 19.938], [5.183, 1.236, 19.637], [8.632, 2.499, 14.485], [2.418, 8.853, 19.399], [5.702, 5.835, 21.594], [7.284, 6.756, 19.421], [0.458, 4.418, 22.077], [2.205, 3.302, 21.795], [7.456, 8.224, 23.617], [0.456, 2.98, 23.611], [7.472, 9.169, 20.102], [9.205, 7.08, 23.185], [7.86, 5.582, 16.878], [2.646, 8.314, 17.525], [4.754, 1.07, 17.614], [7.549, 4.084, 19.766], [1.883, 5.522, 17.825], [9.129, 7.882, 19.735], [3.956, 9.67, 22.093], [10.359, 1.789, 19.528], [9.208, 5.832, 21.598], [9.009, 4.157, 15.706], [7.457, 9.672, 22.095], [5.707, 3.306, 21.798], [7.457, 0.538, 23.57], [2.206, 1.833, 23.193], [0.456, 9.67, 22.094], [9.209, 3.302, 21.793], [7.459, 4.418, 22.074], [0.459, 0.536, 23.57], [3.954, 8.222, 23.613], [8.745, 2.681, 18.95], [3.957, 0.536, 23.568], [5.207, 3.79, 17.472], [3.877, 2.565, 20.048], [5.715, -0.177, 15.494], [10.309, 6.355, 18.97], [5.707, 8.56, 21.805], [7.459, 2.981, 23.608], [5.706, 0.588, 21.611], [5.705, 7.078, 23.184], [2.247, 0.35, 18.806], [6.62, 1.31, 16.744], [0.427, 3.444, 14.798], [3.955, 4.418, 22.076], [2.205, 8.556, 21.802], [5.085, 6.515, 17.932], [9.207, 0.582, 21.612], [7.063, 1.45, 18.842], [7.454, 5.783, 23.548], [6.446, 8.976, 17.703], [1.794, 2.195, 19.735], [8.076, 2.844, 17.039], [2.026, 6.096, 15.244], [3.955, 2.979, 23.609], [6.635, 5.23, 18.297], [3.449, 6.745, 16.749], [5.719, 8.086, 19.483], [3.288, 10.088, 15.187], [4.339, 9.903, 19.905], [7.806, 8.996, 16.956], [4.32, 4.934, 15.429], [8.093, -0.044, 16.537], [8.455, 6.676, 15.864], [0.593, 5.116, 18.546], [5.874, 2.745, 15.359], [9.879, 6.145, 15.506], [10.095, 2.337, 14.06], [0.667, 6.947, 15.278], [0.44, 8.898, 20.0], [4.691, 9.417, 14.883], [7.264, 8.673, 12.451], [8.258, 1.497, 13.351], [7.814, 8.07, 15.742], [9.848, 9.143, 12.698], [8.963, 8.556, 17.867], [0.874, 4.267, 19.835], [9.879, 1.262, 12.907], [7.674, 5.092, 14.458], [4.786, 3.58, 16.011]]}, "run_times": ["melt and quench of 2 cells with the learned potential PET-MAD, 64 runs (166 atoms): 2,256 to 5,092 s each on 4 vCPUs (AMD EPYC, Intel Xeon).", "r²SCAN relaxation, 126 runs (166 atoms): 120 to 810 s each on 16 vCPUs (AMD EPYC, Intel Xeon).", "HSE06 single point, 4 runs (166 atoms): 592 to 668 s each on 16 vCPUs (AMD EPYC, Intel Xeon)."]}